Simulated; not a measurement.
{"series": "Permittivity and gap: anatase TiO₂, as a (112) film under biaxial strain", "what_changes": "the strain", "about": "These values are gathered from the members' own records, and the series may have further members that aren't given here. A pair of members is compared in the methods that have both. The methods disagree on it if two put it in opposite orders, each by more than any stated margin, and it's otherwise too close to tell if one is within that margin. Signs are counted likewise. A percentage is null where the mean size is within the margin. Agreement between methods doesn't show that they're right.", "quantities": [{"quantity": "1000 over the static permittivity normal to the film", "methods_and_checks": ["DFT in VASP at 0 K, in small ordered cells, from structures that the learned potential PET-MAD proposed. Each functional has its own relaxations. A ferroelectric cell's permittivity is that of one frozen domain. So a dopant or strain that makes it more polar can lower it here, and yet raise it at room temperature, by bringing the Curie point nearer. No such permittivity has a check against measurements. Of the checks against measurements that bear on such cells, r²SCAN+rVV10 passed 1 and missed 3, as the members' records say."], "members": [{"member": "−3%", "r²SCAN+rVV10": 17.5, "PBEsol": 16.0, "LDA": 18.4}, {"member": "−2%", "r²SCAN+rVV10": 18.3, "PBEsol": 16.7, "LDA": 19.3}, {"member": "−1%", "r²SCAN+rVV10": 19.1, "PBEsol": 17.5, "LDA": 20.3}, {"member": "−0.5%", "r²SCAN+rVV10": 19.5, "PBEsol": 17.8, "LDA": 20.8}, {"member": "0%", "r²SCAN+rVV10": 19.9, "PBEsol": 18.2, "LDA": 21.3}, {"member": "+0.5%", "r²SCAN+rVV10": 20.2, "PBEsol": 18.4, "LDA": 21.8}, {"member": "+1%", "r²SCAN+rVV10": 20.4, "PBEsol": 18.6, "LDA": 22.2}, {"member": "+2%", "r²SCAN+rVV10": 20.6, "PBEsol": 18.9, "LDA": 22.9}, {"member": "+3%", "r²SCAN+rVV10": 20.5, "PBEsol": 18.5, "LDA": 23.1}], "agreement": {"margin": 0.4, "all methods": {"on_each_member's_sign": {"agree": 9, "disagree": 0}, "on_each_pair's_order": {"agree": 25, "disagree": 0, "too_close_to_tell": 11}}, "PBEsol against r²SCAN+rVV10": {"on_each_member's_sign": {"agree": 9, "disagree": 0}, "on_each_pair's_order": {"agree": 25, "disagree": 0, "too_close_to_tell": 11}, "mean_difference": -1.71, "mean_absolute_difference_as_percent_of_the_mean_size": 8.8, "mean_absolute_difference_in_changes_between_members_as_percent_of_their_mean_size": 13.5}, "LDA against r²SCAN+rVV10": {"on_each_member's_sign": {"agree": 9, "disagree": 0}, "on_each_pair's_order": {"agree": 27, "disagree": 0, "too_close_to_tell": 9}, "mean_difference": 1.57, "mean_absolute_difference_as_percent_of_the_mean_size": 8.0, "mean_absolute_difference_in_changes_between_members_as_percent_of_their_mean_size": 54.7}}}, {"quantity": "1000 over the mean static permittivity", "methods_and_checks": ["DFT in VASP at 0 K, in small ordered cells, from structures that the learned potential PET-MAD proposed. Each functional has its own relaxations. A ferroelectric cell's permittivity is that of one frozen domain. So a dopant or strain that makes it more polar can lower it here, and yet raise it at room temperature, by bringing the Curie point nearer. No such permittivity has a check against measurements. Of the checks against measurements that bear on such cells, r²SCAN+rVV10 passed 1 and missed 3, as the members' records say."], "members": [{"member": "−3%", "r²SCAN+rVV10": 23.2, "PBEsol": 21.6, "LDA": 24.4}, {"member": "−2%", "r²SCAN+rVV10": 22.6, "PBEsol": 20.8, "LDA": 23.6}, {"member": "−1%", "r²SCAN+rVV10": 21.8, "PBEsol": 20.1, "LDA": 23.0}, {"member": "−0.5%", "r²SCAN+rVV10": 21.4, "PBEsol": 19.7, "LDA": 22.7}, {"member": "0%", "r²SCAN+rVV10": 20.9, "PBEsol": 19.2, "LDA": 22.4}, {"member": "+0.5%", "r²SCAN+rVV10": 20.5, "PBEsol": 18.8, "LDA": 22.0}, {"member": "+1%", "r²SCAN+rVV10": 19.9, "PBEsol": 18.3, "LDA": 21.6}, {"member": "+2%", "r²SCAN+rVV10": 18.8, "PBEsol": 17.3, "LDA": 20.8}, {"member": "+3%", "r²SCAN+rVV10": 17.6, "PBEsol": 16.2, "LDA": 19.9}], "agreement": {"margin": 0.4, "all methods": {"on_each_member's_sign": {"agree": 9, "disagree": 0}, "on_each_pair's_order": {"agree": 32, "disagree": 0, "too_close_to_tell": 4}}, "PBEsol against r²SCAN+rVV10": {"on_each_member's_sign": {"agree": 9, "disagree": 0}, "on_each_pair's_order": {"agree": 34, "disagree": 0, "too_close_to_tell": 2}, "mean_difference": -1.63, "mean_absolute_difference_as_percent_of_the_mean_size": 7.9, "mean_absolute_difference_in_changes_between_members_as_percent_of_their_mean_size": 6.5}, "LDA against r²SCAN+rVV10": {"on_each_member's_sign": {"agree": 9, "disagree": 0}, "on_each_pair's_order": {"agree": 32, "disagree": 0, "too_close_to_tell": 4}, "mean_difference": 1.52, "mean_absolute_difference_as_percent_of_the_mean_size": 7.3, "mean_absolute_difference_in_changes_between_members_as_percent_of_their_mean_size": 22.9}}}, {"quantity": "the permittivity between fields of ±1 MV/cm normal to the film", "methods_and_checks": ["DFT in VASP at 0 K, in small ordered cells, from structures that the learned potential PET-MAD proposed. Each functional has its own relaxations. Of the checks against measurements that bear on such cells, r²SCAN+rVV10 passed none and missed 1, as the members' records say."], "members": [{"member": "−3%", "r²SCAN+rVV10": 57.0, "PBEsol": 62.0, "LDA": 54.1}, {"member": "−2%", "r²SCAN+rVV10": 54.6, "PBEsol": 59.5, "LDA": 51.8}, {"member": "−1%", "r²SCAN+rVV10": 52.2, "PBEsol": 57.0, "LDA": 49.0}, {"member": "−0.5%", "r²SCAN+rVV10": 51.2, "PBEsol": 55.8, "LDA": 48.0}, {"member": "0%", "r²SCAN+rVV10": 50.2, "PBEsol": 54.7, "LDA": 46.8}, {"member": "+0.5%", "r²SCAN+rVV10": 49.4, "PBEsol": 54.0, "LDA": 45.9}, {"member": "+1%", "r²SCAN+rVV10": 48.8, "PBEsol": 53.4, "LDA": 44.9}, {"member": "+2%", "r²SCAN+rVV10": 48.2, "PBEsol": 52.8, "LDA": 43.7}, {"member": "+3%", "r²SCAN+rVV10": 48.7, "PBEsol": 53.8, "LDA": 43.2}], "agreement": {"margin": 1.6, "all methods": {"on_each_member's_sign": {"agree": 9, "disagree": 0}, "on_each_pair's_order": {"agree": 25, "disagree": 0, "too_close_to_tell": 11}}, "PBEsol against r²SCAN+rVV10": {"on_each_member's_sign": {"agree": 9, "disagree": 0}, "on_each_pair's_order": {"agree": 25, "disagree": 0, "too_close_to_tell": 11}, "mean_difference": 4.74, "mean_absolute_difference_as_percent_of_the_mean_size": 9.3, "mean_absolute_difference_in_changes_between_members_as_percent_of_their_mean_size": 7.2}, "LDA against r²SCAN+rVV10": {"on_each_member's_sign": {"agree": 9, "disagree": 0}, "on_each_pair's_order": {"agree": 25, "disagree": 0, "too_close_to_tell": 11}, "mean_difference": -3.66, "mean_absolute_difference_as_percent_of_the_mean_size": 7.1, "mean_absolute_difference_in_changes_between_members_as_percent_of_their_mean_size": 28.1}}}, {"quantity": "the gap, in eV", "methods_and_checks": ["DFT in VASP at 0 K, in small ordered cells, from structures that the learned potential PET-MAD proposed. Each functional has its own relaxations, but for the hybrids and any G₀W₀, which are on the r²SCAN+rVV10 structures. Of the checks against measurements that bear on such cells, HSE06 passed 1 and missed none, as the members' records say."], "members": [{"member": "−3%", "r²SCAN+rVV10": 2.5, "PBEsol": 2.1, "LDA": 2.07, "HSE06": 3.64, "dielectric-dependent hybrid": 3.45}, {"member": "−2%", "r²SCAN+rVV10": 2.51, "PBEsol": 2.11, "LDA": 2.08, "HSE06": 3.66, "dielectric-dependent hybrid": 3.47, "G₀W₀": 3.85}, {"member": "−1%", "r²SCAN+rVV10": 2.53, "PBEsol": 2.12, "LDA": 2.09, "HSE06": 3.67, "dielectric-dependent hybrid": 3.48, "G₀W₀": 3.86}, {"member": "−0.5%", "r²SCAN+rVV10": 2.54, "PBEsol": 2.13, "LDA": 2.1, "HSE06": 3.68, "dielectric-dependent hybrid": 3.49}, {"member": "0%", "r²SCAN+rVV10": 2.55, "PBEsol": 2.14, "LDA": 2.11, "HSE06": 3.69, "dielectric-dependent hybrid": 3.5}, {"member": "+0.5%", "r²SCAN+rVV10": 2.54, "PBEsol": 2.13, "LDA": 2.11, "HSE06": 3.68, "dielectric-dependent hybrid": 3.49}, {"member": "+1%", "r²SCAN+rVV10": 2.53, "PBEsol": 2.13, "LDA": 2.1, "HSE06": 3.67, "dielectric-dependent hybrid": 3.48}, {"member": "+2%", "r²SCAN+rVV10": 2.51, "PBEsol": 2.12, "LDA": 2.09, "HSE06": 3.65, "dielectric-dependent hybrid": 3.45, "G₀W₀": 3.84}, {"member": "+3%", "r²SCAN+rVV10": 2.5, "PBEsol": 2.11, "LDA": 2.08, "HSE06": 3.63, "dielectric-dependent hybrid": 3.43, "G₀W₀": 3.82}], "agreement": {"margin": 0.02, "all methods": {"on_each_member's_sign": {"agree": 9, "disagree": 0}, "on_each_pair's_order": {"agree": 6, "disagree": 0, "too_close_to_tell": 30}}, "PBEsol against r²SCAN+rVV10": {"on_each_member's_sign": {"agree": 9, "disagree": 0}, "on_each_pair's_order": {"agree": 6, "disagree": 0, "too_close_to_tell": 30}, "mean_difference": -0.402, "mean_absolute_difference_as_percent_of_the_mean_size": 15.9, "mean_absolute_difference_in_changes_between_members_as_percent_of_their_mean_size": 42.5}, "LDA against r²SCAN+rVV10": {"on_each_member's_sign": {"agree": 9, "disagree": 0}, "on_each_pair's_order": {"agree": 8, "disagree": 0, "too_close_to_tell": 28}, "mean_difference": -0.431, "mean_absolute_difference_as_percent_of_the_mean_size": 17.1, "mean_absolute_difference_in_changes_between_members_as_percent_of_their_mean_size": 40.0}, "HSE06 against r²SCAN+rVV10": {"on_each_member's_sign": {"agree": 9, "disagree": 0}, "on_each_pair's_order": {"agree": 14, "disagree": 0, "too_close_to_tell": 22}, "mean_difference": 1.14, "mean_absolute_difference_as_percent_of_the_mean_size": 45.2, "mean_absolute_difference_in_changes_between_members_as_percent_of_their_mean_size": 20.0}, "dielectric-dependent hybrid against r²SCAN+rVV10": {"on_each_member's_sign": {"agree": 9, "disagree": 0}, "on_each_pair's_order": {"agree": 14, "disagree": 0, "too_close_to_tell": 22}, "mean_difference": 0.948, "mean_absolute_difference_as_percent_of_the_mean_size": 37.6, "mean_absolute_difference_in_changes_between_members_as_percent_of_their_mean_size": 37.5}, "G₀W₀ against r²SCAN+rVV10": {"on_each_member's_sign": {"agree": 4, "disagree": 0}, "on_each_pair's_order": {"agree": 1, "disagree": 0, "too_close_to_tell": 5}, "mean_difference": 1.33, "mean_absolute_difference_as_percent_of_the_mean_size": 52.9, "mean_absolute_difference_in_changes_between_members_as_percent_of_their_mean_size": null}}}]}